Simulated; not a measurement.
{"formula": "Ba2AgAuP2", "space_group": "P-6m2", "property": "surface energy and work function", "of": {"face": "(1 0 -1 1)", "terminations": ["half a plane of Ba, with Ag at 0.29 Å beneath it as cut", "half a plane of Ba, with Au at 0.29 Å beneath it as cut"]}, "method": {"name": "r²SCAN+rVV10 on a slab", "program": "dft", "known_error": "In our r²SCAN tests, work functions were 0.2 eV too low on average and up to 0.7 (37 faces of 16 crystals), and five elements' mean surface energies within 21% of measurement; compounds' are untested."}, "notes": ["The surface stress is rough: in our test on one face of a metal, it went from 0.8 to 1.9 N/m with the mesh and the thickness.", "The cut leaves half of one plane on each side, and a face that ends in a whole plane can have very different values.", "The slab's two sides differ, so its energy and stress are their means, and any pair of numbers is in the order of the terminations.", "The slab is bare and stoichiometric. A learned potential (PET-OMat) chose its cut and starting positions, from which r²SCAN+rVV10 relaxed it, with its middle held. A reconstruction may have been missed, and no other thickness was tried.", "The values leave out spin–orbit coupling."], "caution": "Some of these results are doubtful; see the notes after them.", "values": {"mean_surface_energy_J_per_m2": 0.87, "work_function_eV": null, "mean_tensile_surface_stress_averaged_over_directions_N_per_m": 0.1, "outer_atoms_move_out_from_slab_middle_A": [{"Ba": -0.29}, {"Ba": -0.28}]}, "structure": {"cell": {"a": 4.445, "c": 8.951}, "sites": [["Ba", "2g", 0, 0, 0.2501], ["Ag", "1c", "1/3", "2/3", 0], ["Au", "1f", "2/3", "1/3", 0.5], ["P", "1d", "1/3", "2/3", 0.5], ["P", "1e", "2/3", "1/3", 0]], "relaxed_in": "r²SCAN+rVV10", "starting_structure": "a calculated one from the Open Quantum Materials Database", "slab": {"atoms": 48, "thickness_A": 14.1, "surface_cell": {"a": 8.89, "b": 9.99, "gamma": 77.2}}}, "ground_state": {"method": "r²SCAN+rVV10", "program": "dft", "energy_above_hull_meV_per_atom": 1, "magnetic_order": "none"}, "notes_on_the_results": {"notes": ["Those differ slightly, which adds to the error of any difference between the runs, and can by itself fail a check.", "The crystal has next to no gap, but the slab has one of 0.49 eV, and its Fermi level is taken at the middle of that. So its levels are unreliable, and aren't given as values.", "The cut breaks 11.5 Ba–P (3.40 to 3.41 Å), 8.1 Ba–Ag (3.41 Å), 8.1 Ba–Au (3.40 Å), 2.3 Ag–P (2.57 Å) and 2.3 Au–P (2.57 Å) bonds per nm², for the two new faces together.", "Another cut of this face gives 0.98 J/m², as the mean of its two sides."]}, "run_times": {"this_property": ["The learned potential PET-OMat, first guess at the structure, which DFT may not use (6 atoms): 8 s on 4 vCPUs (AMD EPYC).", "The learned potential PET-OMat, screening and relaxations of candidate slabs, 3 runs (at most 112 atoms): from 19 s (1 face) to 2.5 min (13 faces) on 16 vCPUs (AMD EPYC), summing to 3.8 min.", "r²SCAN+rVV10 relaxation in a fixed cell, 3 runs (cell with vacuum): from 88 s (24 atoms, 36 k-points, 6 steps) to 2.9 min (48 atoms, 20 k-points, 7 steps) on 16 vCPUs (AMD EPYC), summing to 5.9 min.", "r²SCAN+rVV10 single point, 5 runs: from 38 s (12 atoms, 798 k-points) to 2.6 min (48 atoms, 42 k-points, cell with vacuum) on 16 vCPUs (AMD EPYC), summing to 6.1 min.", "r²SCAN+rVV10 single point, 2 runs (6 atoms): 1.9 min (1,495 k-points) and 1.9 min (1,482 k-points) on 4 vCPUs (AMD EPYC).", "r²SCAN+rVV10 single point with band energies, 2 runs (cell with vacuum): 92 s (30 atoms, 65 k-points, bands at 21 k-points) and 3.4 min (48 atoms, 42 k-points, bands at 17 k-points) on 16 vCPUs (AMD EPYC).", "r²SCAN+rVV10 relaxation in a fixed cell (24 atoms, 45 k-points, cell with vacuum, 7 steps): 6.3 min on 16 vCPUs (AMD EPYC).", "r²SCAN+rVV10 single point (24 atoms, 104 k-points, cell with vacuum): 4.3 min on 16 vCPUs (Intel Xeon).", "Together these used 8.6 vCPU-hours.", "These runs were for 4 cuts of its faces together."]}}